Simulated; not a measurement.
{"formula": "ZnCr2SnO6", "space_group": "R3", "property": "magnetic ground state among collinear orders", "method": {"name": "r²SCAN+U (U = 1 eV on Cr)", "program": "dft", "known_error": "On oxides and halides with a U in our tests, it told rightly whether a magnet has a net moment or is an antiferromagnet in 158 of 184, missed measured ordered moments by 0.3 μB on average, and gave an order to 10 of 11 that really have none. Its competing phases and elements may have used one too. Put on one zero, their energies agreed within 0.13 meV per atom in nine of ten, but about one magnetic run in fifty ended in another state."}, "notes": ["The moments are spins alone, and a site's is that within a sphere whose radius is about 0.4 of its atom's shortest bond.", "A label such as Cr1 counts that element's sites, in the structure's order.", "The values with spin–orbit coupling rest on a further run, with no atom moved and the spins started along c. All the others leave it out.", "In our tests on oxides, the gap in r²SCAN with a U missed measured ones by 0.5 eV on average, and was about as often too wide as too narrow."], "caution": "Some of these results are doubtful; see the notes after them.", "values": {"magnetic_order": "ferromagnetic", "kind_of_order_is_decided_in_this_method": true, "net_moment_μB_per_formula_unit": 6.0, "magnetisation_T": 0.67, "site_moments_μB": {"Cr1": 2.46, "Cr2": 2.47}, "with_spin_orbit": {"sizes_of_spin_moments_μB": {"Cr": 2.46}, "net_spin_moment_μB_per_formula_unit": 6.0}, "without_it_on_the_same_k_points": {"sizes_of_spin_moments_μB": {"Cr": 2.46}, "net_spin_moment_μB_per_formula_unit": 6.0}, "list_of_orders": [{"order": "parallel spins", "energy_meV_per_magnetic_atom": 0}, {"order": "spins opposed in 1/6 of the Cr1–Cr2 pairs at 3.74 Å and 1/6 at 3.76 Å", "energy_meV_per_magnetic_atom": 1.8}, {"order": "spins opposed in 1/3 of the Cr1–Cr2 pairs at 3.74 Å and 1/3 at 3.76 Å", "energy_meV_per_magnetic_atom": 3.4}, {"order": "spins opposed in 2/3 of the Cr1–Cr2 pairs at 3.74 Å and 1/3 at 3.76 Å", "energy_meV_per_magnetic_atom": 6.3}, {"order": "spins opposed in all of the Cr1–Cr2 pairs at 3.74 Å and none at 3.76 Å", "energy_meV_per_magnetic_atom": 6.4}]}, "structure": {"cell": {"a": 5.142, "c": 13.744}, "sites": [["Zn", "3a", 0, 0, 0], ["Cr", "3a", 0, 0, 0.2149], ["Cr", "3a", 0, 0, 0.7165], ["Sn", "3a", 0, 0, 0.5111], ["O", "9b", 0.0388, 0.6853, 0.7877], ["O", "9b", 0.047, 0.3574, 0.2858]], "relaxed_in": "r²SCAN+U (U = 1 eV on Cr)", "starting_structure": "a calculated one from the Alexandria database"}, "ground_state": {"method": "r²SCAN+U", "program": "dft", "energy_above_hull_meV_per_atom": 104}, "notes_on_the_results": {"notes": ["By their coarse meshes of k-points, the list's energies can be several meV off.", "This is the lowest state found from ten collinear starts. The list's distances and energies, per Cr, are from rougher runs with fewer k-points, on the structure relaxed from parallel spins. With the two compared states relaxed and with the full k-points, the best other state of short period lies 2.9 meV per Cr higher. An order that turns over less often, as with two layers up and two down, lies closer to parallel spins, at +1.8 meV per Cr with the full k-points, but isn't counted as the best other state. The list leaves out further states, from +6.7 up."]}}